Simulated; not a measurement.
{"formula": "C18H33N3O5", "space_group": "P1", "property": "band gap", "method": {"name": "HSE06, without phonons or spin–orbit coupling, but for the values that name the coupling", "program": "dft", "known_error": "In our tests on crystals of molecules or rare-gas atoms, HSE06's gap was 2 to 4.6 eV narrower than our G₀W₀'s and 3.8 narrower than one measured band gap, though 0.3 above one edge of absorption."}, "notes": ["Coordinates of k are in the reciprocal axes of the conventional cell."], "structure": {"cell": {"a": 4.761, "b": 5.784, "c": 19.513, "alpha": 84.29, "beta": 88.26, "gamma": 67.5}, "sites": [["C", "1a", 0, 0, 0], ["C", "1a", 0.0049, 0.7529, 0.0347], ["C", "1a", 0.0847, 0.716, 0.1108], ["C", "1a", 0.0723, 0.4723, 0.1435], ["C", "1a", 0.1182, 0.1113, 0.5433], ["C", "1a", 0.1277, 0.3344, 0.4958], ["C", "1a", 0.1488, 0.1458, 0.6188], ["C", "1a", 0.2048, 0.2363, 0.3059], ["C", "1a", 0.2939, 0.451, 0.8221], ["C", "1a", 0.2958, 0.6536, 0.766], ["C", "1a", 0.306, 0.2467, 0.3777], ["C", "1a", 0.3754, 0.5131, 0.8908], ["C", "1a", 0.4409, 0.0351, 0.2674], ["C", "1a", 0.4619, 0.7737, 0.2926], ["C", "1a", 0.5261, 0.1925, 0.8074], ["C", "1a", 0.8844, 0.5799, 0.5157], ["C", "1a", 0.9044, 0.3901, 0.6385], ["C", "1a", 0.916, 0.613, 0.5914], ["H", "1a", -0.0266, 0.4988, 0.9329], ["H", "1a", -0.0118, 0.212, 0.3071], ["H", "1a", 0.0664, 0.4459, 0.8258], ["H", "1a", 0.1347, 0.6299, 0.5989], ["H", "1a", 0.1386, 0.9854, 0.6518], ["H", "1a", 0.1199, 0.836, 0.7745], ["H", "1a", 0.167, 0.4202, 0.2784], ["H", "1a", 0.2125, 0.0224, 0.0098], ["H", "1a", 0.2563, 0.6037, 0.7157], ["H", "1a", 0.3079, 0.7232, 0.1175], ["H", "1a", 0.2963, 0.9387, 0.5284], ["H", "1a", 0.2347, 0.7682, 0.2944], ["H", "1a", 0.3526, 0.3428, 0.4994], ["H", "1a", 0.3731, 0.1509, 0.6276], ["H", "1a", 0.4802, 0.1454, 0.7571], ["H", "1a", 0.5225, 0.0437, 0.8462], ["H", "1a", 0.5156, 0.6725, 0.765], ["H", "1a", 0.5589, 0.7217, 0.3446], ["H", "1a", 0.5432, 0.3251, 0.1587], ["H", "1a", 0.6624, 0.0505, 0.2711], ["H", "1a", 0.6033, 0.6367, 0.2587], ["H", "1a", 0.7545, 0.1953, 0.8065], ["H", "1a", 0.6609, 0.5736, 0.5067], ["H", "1a", 0.68, 0.3805, 0.6339], ["H", "1a", 0.74, 0.7885, 0.6053], ["H", "1a", 0.7876, 0.733, 0.0275], ["H", "1a", 0.8122, 0.1566, 0.0196], ["H", "1a", 0.8966, 0.7384, 0.4819], ["H", "1a", 0.9675, 0.0107, 0.9444], ["H", "1a", 0.9002, 0.0944, 0.535], ["H", "1a", 0.9304, 0.4149, 0.6924], ["H", "1a", 0.9161, 0.8686, 0.1364], ["H", "1a", 0.8817, 0.2969, 0.4116], ["O", "1a", 0.2425, 0.539, 0.0074], ["O", "1a", 0.359, 0.0678, 0.195], ["O", "1a", 0.5722, 0.2152, 0.3904], ["O", "1a", 0.6113, 0.5495, 0.8987], ["O", "1a", 0.8316, 0.4388, 0.1495], ["N", "1a", 0.0851, 0.3018, 0.4246], ["N", "1a", 0.1762, 0.5163, 0.9406], ["N", "1a", 0.3416, 0.3005, 0.1656]], "relaxed_in": "r²SCAN+rVV10", "starting_structure": "a measured one from the Crystallography Open Database"}, "values": {"band_gap_eV": 6.25, "gap_type": "indirect", "valence_top_at": "zone-boundary point k = (0, 0, 0.5)", "conduction_bottom_at": "zone-boundary point k = (0, 0.5, 0)", "least_direct_gap_eV": 6.29, "least_direct_gap_at": "zone-boundary point k = (0, 0.5, 0)", "band_gap_with_spin_orbit_eV": 6.25}, "ground_state": {"method": "r²SCAN+rVV10", "program": "dft", "energy_above_hull_meV_per_atom": 161, "band_gap_eV": 5.08, "magnetic_order": "none"}, "notes_on_the_results": {"notes": ["Spin–orbit coupling doesn't change the gap in r²SCAN on this structure, and so is taken not to change HSE06's.", "The remaining notes are on the crystal's structure and ground state.", "Its volume ends 7% smaller than in the measured structure from which it began. The calculation leaves out thermal and zero-point expansion."]}, "run_times": {"this_property": ["HSE06 single point with band energies (59 atoms, 16 k-points, bands at 5 k-points): 50 s on 16 vCPUs (AMD EPYC).", "r²SCAN single point, 2 runs (59 atoms): 9 s (20 k-points) and 22 s (84 k-points) on 16 vCPUs (AMD EPYC).", "r²SCAN single point with band energies, 2 runs (59 atoms, 20 k-points): 18 s (bands at 30 k-points) and 31 s (bands at 88 k-points) on 16 vCPUs (AMD EPYC).", "r²SCAN+SOC single point with band energies (59 atoms, 20 k-points, with a search for the band edges over many further k-points): 64 s on 16 vCPUs (AMD EPYC).", "Together these used 52 vCPU-minutes.", "Of these, the runs added for a study of the band edges with spin–orbit coupling (methods run: r²SCAN, r²SCAN+SOC) used 38 vCPU-minutes.", "A calculation may also rest on runs that weren't added for it."]}}